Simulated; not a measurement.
{"formula": "SrPdSn", "space_group": "P-62m", "property": "Bader charges", "method": {"name": "r²SCAN, with Bader's analysis of the density", "program": "our DFT code", "known_error": "In our tests on over 100 crystals, our DFT code's and VASP's mean charges of an element differed by 0.01 e in the median, and by about 0.3 e at most, in perchlorates, where our DFT code's match a calculation with all the electrons."}, "notes": ["Sites are numbered by element in the order of the structure's list, and are given only where an element's atoms differ by 0.05 e or more.", "A Bader charge is not an oxidation state: in a salt it's usually smaller, and in an alloy it also counts how the atoms share the space.", "Our own script averages the atoms' charges, and gives any maximum of the density on a bond between two like atoms of a non-metal or metalloid to those atoms.", "Electrons between the atoms, as in an electride, count as an atom's unless the density has a maximum there.", "The values leave out spin–orbit coupling."], "values": {"mean_charges_e": {"Sr": 1.34, "Pd": -1.05, "Sn": -0.28}, "charges_of_unlike_sites_e": {"Pd1": -0.93, "Pd2": -1.11}, "mean_basin_volumes_Å3": {"Sr": 18.7, "Pd": 26.6, "Sn": 28.2}}, "structure": {"cell": {"a": 7.631, "c": 4.374}, "sites": [["Sr", "3f", 0.4143, 0, 0], ["Pd", "1a", 0, 0, 0], ["Pd", "2d", "1/3", "2/3", 0.5], ["Sn", "3g", 0.7568, 0, 0.5]], "relaxed_in": "r²SCAN", "starting_structure": "a calculated one from the Alexandria database"}, "ground_state": {"method": "r²SCAN", "program": "our DFT code", "energy_above_hull_meV_per_atom": 57, "magnetic_order": "none"}, "notes_on_the_results": {"notes": ["The remaining notes are on the crystal's structure and ground state.", "The crystal lies 57 meV per atom above another structure of this formula, one from Alexandria in space group P2_1/c."]}, "run_times": {"this_property": ["Our DFT code, r²SCAN single point with Bader charges (9 atoms, 588 k-points): 57 s on 4 vCPUs (Intel Xeon)."]}}